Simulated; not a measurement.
{"formula": "Zr3IrZn2", "space_group": "P-3m1", "property": "relaxed structure and formation energy", "method": {"name": "r²SCAN", "program": "dft", "known_error": "On alloys and other crystals with few anions or none in our tests, it missed measured formation enthalpies by 0.05 eV per atom and volumes by 1.5% on average. Its competing phases and elements may have used any of our builds. Put on one zero, their energies agreed within 0.13 meV per atom in nine of ten, but about one magnetic run in fifty ended in another state."}, "notes": ["A learned potential took the relaxation's first steps, and DFT finished it. No distortion of lower symmetry was looked for, except any that an order of spins or orbitals brings, so the crystal may be unstable against one.", "The values with spin–orbit coupling rest on a further run, with no atom moved. All the others leave it out.", "The hull is built from a list of measured and predicted phases of these elements, in the same method. Most of those were relaxed by a learned potential and then loosely by DFT, which in a few left the potential's cell as it was.", "In our tests the cohesive energies of 22 transition metals missed by 0.4 eV per atom on average, and a compound carries its elements' errors in proportion.", "The states at the Fermi level are averaged over about 0.1 eV.", "A label such as Zr1 counts that element's sites, in the structure's order.", "The formation energy is relative to ω-Zr (lower in r²SCAN than its usual form), fcc Ir and hcp Zn.", "Our list of phases has no other structure of this formula, so none was compared."], "values": {"formation_energy_eV_per_atom": -0.483, "energy_above_hull_meV_per_atom": 86, "cohesive_energy_eV_per_atom": 5.01, "band_gap_eV": 0.0, "states_at_fermi_level_per_eV_per_atom": 0.64, "unenhanced_sommerfeld_coefficient_mJ_per_K2_per_mol_of_atoms": 1.5, "density_g_per_cm3": 9.1, "volume_Å3_per_atom": 18.14, "magnetic_order": "none", "formation_energy_with_spin_orbit_eV_per_atom": -0.485, "band_gap_with_spin_orbit_eV": 0.0, "states_at_fermi_level_with_spin_orbit_per_eV_per_atom": 0.62, "dimensions_of_bonding": 3, "is_polar": false, "nearest_neighbours_Å": {"Zr–Ir": 2.86, "Zr–Zn": 2.86}, "neighbours": {"Zr1": "6 Zn at 2.86 Å, 2 Ir at 2.88 Å and 6 Zr at 3.31 Å", "Zr2": "3 Ir at 2.86 Å, 5 Zn (4 at 2.87 and 1 at 2.88 Å) and 6 Zr at 3.31 Å", "Ir": "8 Zr (6 at 2.86 and 2 at 2.88 Å) and 6 Zn at 3.31 Å", "Zn": "8 Zr (3 at 2.86, 4 at 2.87 and 1 at 2.88 Å), 3 Zn at 3.30 Å and 3 Ir at 3.31 Å"}, "lowest_mixture_of_other_formulas": [{"formula": "Zr2IrZn", "space_group": "P2_1/m", "share_of_atoms": 0.667, "formation_energy_eV_per_atom": -0.693, "structure_is_from": "Alexandria"}, {"formula": "ZrZn", "space_group": "Pm-3m", "share_of_atoms": 0.333, "formation_energy_eV_per_atom": -0.322, "structure_is_from": "the Materials Project"}], "energy_above_that_mixture_meV_per_atom": 86}, "structure": {"cell": {"a": 4.674, "c": 5.754}, "sites": [["Zr", "1a", 0, 0, 0], ["Zr", "2d", "1/3", "2/3", 0.3335], ["Ir", "1b", 0, 0, 0.5], ["Zn", "2d", "1/3", "2/3", 0.8346]], "relaxed_in": "r²SCAN", "before_relaxation": {"source": "a calculated one from the Alexandria database", "space_group": "P-3m1", "cell": {"a": 4.699, "c": 5.792}, "sites": [["Zr", "1a", 0, 0, 0], ["Zr", "2d", "1/3", "2/3", 0.3348], ["Ir", "1b", 0, 0, 0.5], ["Zn", "2d", "1/3", "2/3", 0.8358]]}}, "notes_on_the_results": {"notes": ["No lower state came from starting with parallel or opposed spins. The first, coarse run had moments, which died in the relaxation."]}, "run_times": {"relaxation_and_ground_state": ["The learned potential PET-MAD, first guess at the structure, which DFT may not use (6 atoms): 10 s on 4 vCPUs (Intel Xeon).", "r²SCAN single point, 7 runs: from 5 s (6 atoms, 288 k-points, light settings) to 19 s (12 atoms, 144 k-points, spin-polarised, light settings) on 4 vCPUs (AMD EPYC), summing to 75 s.", "r²SCAN single point, 2 runs (12 atoms, 144 k-points, spin-polarised, light settings): 7 to 12 s each on 16 vCPUs (AMD EPYC).", "r²SCAN relaxation, 2 runs (6 atoms, 448 k-points, spin-polarised, 5 steps): 10 s each on 16 vCPUs (AMD EPYC).", "r²SCAN single point with band energies (6 atoms, 525 k-points, bands at 231 k-points): 17 s on 4 vCPUs (AMD EPYC).", "r²SCAN single point with density of states (6 atoms, 144 k-points, 1,152-point k-mesh for the density of states): 10 s on 4 vCPUs (AMD EPYC).", "r²SCAN+SOC single point with density of states (6 atoms, 144 k-points, 1,152-point k-mesh for the density of states): 11 s on 16 vCPUs (AMD EPYC).", "Together these used 21 vCPU-minutes."]}}